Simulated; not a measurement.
{"defect": "interstitial O", "stack": "monoclinic HfO₂(001) between TiN(111) electrodes", "series": ["Interstitial O, in a stack of monoclinic HfO₂(001) between TiN(111) electrodes, by its depth", "Interstitials in the middle of the oxide, in a stack of monoclinic HfO₂(001) between TiN(111) electrodes, by the element", "Interstitial O in the middle of the oxide, for monoclinic HfO₂ between electrodes, by the electrode"], "model": "The clean cell has 356 atoms and an area of 159 Å², with sides of 15.3 and 10.4 Å. It repeats the electrode and the oxide with no vacuum, so it's a shorted capacitor with two interfaces, whose outer planes of metal are 18.3 Å apart. The electrode is 7 atomic planes of rock-salt TiN(111), ending in Ti. It's strained by +2.5% and 0.0% in the plane, to fit the oxide, which has r²SCAN's lattice. The oxide has its exact formula, with no further oxygen for the electrode. From interface 1 to 2, its planes of 12 cations have 12, 24, 24, 24, 24, 24 and 12 O atoms before, between and after them. The learned potential PET-MAD annealed its faces from 2200 K, with springs that kept the electrode whole and the layers from mixing. r²SCAN took the lowest of 3 such stacks, tried 28 local disturbances on it (none of the last round lowered it by over 0.06 eV), and relaxed its atoms and period. It is one model, and a real interface has many structures.", "method": "Plane-wave PAW DFT, with waves that fade out about a cutoff of 510 eV and end at 561, a shifted 2×2×1 k-mesh and 0.2 eV of Gaussian smearing, extrapolated to none. The meta-GGA r²SCAN and the screened hybrid HSE06 each relaxed all the atoms, and the meta-GGA LAK is a single point on r²SCAN's structures. Each functional's last run had a search for lower electronic states, and a free spin unless a note says otherwise. A hybrid gives the oxide the widest gap of these, and is the least suited to the metal. The learned potential PET-MAD relaxed 28 starts at this site. r²SCAN relaxed 1 of the resulting forms, and then the lowest with its ions moved as for a higher and a lower charge. HSE06 began from r²SCAN's lowest, from any near rival of another charge, and with those moves if a level lay near the Fermi level. Before r²SCAN's lowest form was chosen, another learned potential relaxed 64 distortions of the best so far, which gave no new form to try. The lattice is the clean stack's. Every formation energy includes r²SCAN's step to a 4×4×1 mesh, which is +0.03 eV. The oxide's band edges are its bulk's in the same functional, lined up by the potential at its inner atoms. The cell is neutral, so any charge on the defect comes from the electrodes, whose Fermi level sets it. Every value is for this cell's 6.3 × 10¹³ defects per cm², with no correction to a lone defect. Inside the oxide that density favours smaller charges, lowers a positive defect's levels and raises a negative one's. No value has vibrations or temperature.", "known_errors": "Against 10 measured barriers for electrons, in stacks with stoichiometric interfaces, HSE06 was 1.34 eV off on average (42% of their size), mostly too low. That failed our check, as it did no better between like cases than predicting no change. Against 8 measured barriers for electrons, in stacks with oxidised interfaces, HSE06 was 0.80 eV off on average (25% of their size), mostly too low. That failed our check, as it did no better between like cases than predicting no change. A defect's shift of the barrier had the measured sign in 9 of 9 cases in HSE06, as a median over sites, though 7 of those medians were under 0.1 eV. No formation energy or size of a shift was checked. Where this model's barriers differ from a real gate's, a defect inside the oxide can take another charge there, and its energy differs by about its charge times that. In r²SCAN, doubling the cell's area (at one k-point) lowered the formation energies of charged defects inside the oxide by 0.07 to 0.21 eV in HfO₂ (four cases, averaging 3.5% of their mean size) and by 0.4 to 0.5 eV in SiO₂ (three, 23%). It moved two in amorphous Al₂O₃ by −0.1 and +0.7 eV, the second of which had rebuilt the small cell's glass, and two at an interface by up to 0.06 eV. A harder search, from other random starts, agreed within 0.02 eV in 22 of 23 sampled cases, and lowered one O vacancy in a glass by 1.4 eV (23%). Both used only PET-MAD. Further starts from another learned potential lowered 5 of 50 cases by over 0.1 eV, by a median of 0.4 eV (19%) and up to 4.8, and the method says whether this case had those. No search annealed, so a lower form can still be missed, above all in a glass.", "notes": ["In HSE06 and r²SCAN the bonding also changed over 5 Å from the defect (Ti122–O184 and Hf158–O184), which is particular to this model, and the bands' shifts include that dipole. Atoms there moved by up to 2.3 Å, so in another cell the energy could differ by half an eV or more.", "In HSE06 the spins of far atoms differ from the clean stack's, which adds noise to that energy.", "Only places within 3 to 4 Å of one void were tried."], "conventions": "A formation energy exchanges atoms with O₂ molecules. Edges and peaks count from the Fermi level, and the near atoms' places from the defect, with z rising through the oxide from interface 1 to 2. The barrier runs from the Fermi level to the oxide's conduction edge, and HSE06's is for its own relaxed stack. The bands' shift fades towards a far electrode because the two are shorted. A peak is one in the density of Kohn–Sham states on the oxide's atoms near the defect, between −5 and +2.8 eV, and isn't a charge transition level. An orbital of both spins that lay wholly on those atoms would count as two states. The defect's charge state counts from the clean site, and is inferred from the count of electrons, the spin and the electrode's gain of Bader electrons, where those agree. Other charge states are given if they were found within 0.7 eV in r²SCAN, or 0.35 in HSE06. The electrode's gain is a tenth to four fifths of the charge, since the oxide's polarisation offsets part of it, and its outer layer can take part.", "formation_energy_eV": {"HSE06": -4.74, "LAK": -4.8, "r²SCAN": -4.93}, "inferred_charge_state": {"HSE06": "not clear", "LAK": "not clear", "r²SCAN": "not clear"}, "electron_barrier_of_the_clean_interface_eV": {"HSE06": 0.76, "LAK": 0.58, "r²SCAN": 0.5}, "agreement_of_the_functionals": {"formation_energy": "the same sign in all, with a spread of 0.19 eV, or 4% of its mean size"}, "relaxed_structure": {"HSE06": {"bonds_angstrom": {"O357": {"Hf236": 2.06, "Hf200": 2.09, "Hf226": 2.09}}, "new_bonds_between_host_atoms_angstrom": {"Ti122–O184": 2.09, "Hf154–O220": 2.48, "Hf158–O184": 2.22, "Hf160–O220": 2.34, "Hf189–O220": 2.1}, "broken_bonds_angstrom": {"O184–Hf189": 4.29, "O184–Hf200": 3.27, "O220–Hf226": 3.7, "O220–Hf236": 4.23}, "largest_move_of_a_host_atom_angstrom": {"within 5 Å": 2.77, "beyond": 2.31}, "near_atoms_angstrom": {"O357": [0.0, 0.0, 0.0], "Hf236": [1.26, 1.39, 0.86], "Hf200": [0.8, -0.78, -1.76], "Hf226": [-1.63, -1.24, 0.43], "O212": [2.4, 0.34, -0.77], "O202": [-0.78, -2.08, -1.36], "O256": [0.48, 0.64, 2.69], "O220": [-0.63, 0.33, -2.77], "O208": [-2.73, 0.29, -0.82], "O237": [-0.37, 2.58, 1.25], "O238": [-0.37, -2.6, 1.24], "O244": [-2.27, 0.26, 1.82], "O218": [1.95, -2.31, -0.54], "O248": [2.83, 0.27, 1.83], "O201": [-0.76, 3.09, -1.33], "Hf189": [-2.05, 1.77, -2.2], "O217": [1.95, 2.87, -0.55]}}, "r²SCAN": {"bonds_angstrom": {"O357": {"Hf236": 2.06, "Hf200": 2.09, "Hf226": 2.1}}, "new_bonds_between_host_atoms_angstrom": {"Ti122–O184": 2.11, "Hf154–O220": 2.44, "Hf158–O184": 2.2, "Hf160–O220": 2.32, "Hf189–O220": 2.12}, "broken_bonds_angstrom": {"O184–Hf189": 4.33, "O184–Hf200": 3.26, "O220–Hf226": 3.7, "O220–Hf236": 4.24}, "largest_move_of_a_host_atom_angstrom": {"within 5 Å": 2.79, "beyond": 2.35}}}, "electrons": {"HSE06": {"oxide_edges_nearest_the_defect_in_the_clean_stack_eV": {"valence": -4.75, "conduction": 0.93}, "those_edges_as_the_layer_of_defects_shifts_them_eV": {"valence": -4.66, "conduction": 1.02}, "peaks_that_it_adds_in_that_gap": "none found", "bader_electrons_gained_by_the_electrode": -0.41, "bader_charges": {"O357": -1.37, "Hf236": 2.78, "Hf200": 2.77, "Hf226": 2.77}, "their_changes_from_the_clean_stack": {"Hf236": 0.0, "Hf200": -0.01, "Hf226": 0.0}, "spin_on_the_near_atoms_muB": 0.0, "shift_of_the_oxide's_bands_eV_by_distance_from_that_interface": {"4 Å": 0.07, "7 Å": 0.09, "10 Å": 0.08, "12 Å": 0.05, "15 Å": 0.03}}, "LAK": {"oxide_edges_nearest_the_defect_in_the_clean_stack_eV": {"valence": -4.05, "conduction": 0.75}, "those_edges_as_the_layer_of_defects_shifts_them_eV": {"valence": -3.96, "conduction": 0.84}, "peaks_that_it_adds_in_that_gap": "none found", "bader_electrons_gained_by_the_electrode": -0.39, "bader_charges": {"O357": -1.37, "Hf236": 2.78, "Hf200": 2.77, "Hf226": 2.78}, "their_changes_from_the_clean_stack": {"Hf236": 0.0, "Hf200": 0.0, "Hf226": 0.0}, "spin_on_the_near_atoms_muB": 0.0, "shift_of_the_oxide's_bands_eV_by_distance_from_that_interface": {"4 Å": 0.08, "7 Å": 0.09, "10 Å": 0.07, "12 Å": 0.05, "15 Å": 0.03}}, "r²SCAN": {"oxide_edges_nearest_the_defect_in_the_clean_stack_eV": {"valence": -3.93, "conduction": 0.65}, "those_edges_as_the_layer_of_defects_shifts_them_eV": {"valence": -3.84, "conduction": 0.74}, "peaks_that_it_adds_in_that_gap": "none found", "bader_electrons_gained_by_the_electrode": -0.38, "bader_charges": {"O357": -1.35, "Hf236": 2.73, "Hf200": 2.72, "Hf226": 2.73}, "their_changes_from_the_clean_stack": {"Hf236": 0.0, "Hf200": 0.0, "Hf226": 0.0}, "spin_on_the_near_atoms_muB": 0.0, "shift_of_the_oxide's_bands_eV_by_distance_from_that_interface": {"4 Å": 0.07, "7 Å": 0.08, "10 Å": 0.07, "12 Å": 0.05, "15 Å": 0.03}}}, "run_times": ["search of the defect's forms with the learned potential PET-MAD (357 atoms): 386 s on 16 vCPUs (Intel Xeon).", "relaxation with r²SCAN, 4 runs (356 to 357 atoms): 173 to 2,048 s each on 32 vCPUs (AMD EPYC).", "single point with r²SCAN, 2 runs (356 to 357 atoms): 2,931 to 3,313 s each on 32 vCPUs (AMD EPYC).", "run in the DFT code that needed a larger machine (357 atoms): 7,080 s on 32 vCPUs (AMD EPYC).", "relaxation with r²SCAN (357 atoms): 72 s on one H200.", "relaxations with a learned potential, and not DFT (357 atoms): 10 s on one shared H100.", "single point with r²SCAN (356 atoms): 140 s on one H200.", "single point with r²SCAN (357 atoms): 133 s on one H100.", "single point with HSE06, 3 runs (356 to 357 atoms): 1,084 to 3,213 s each on one H200.", "relaxation with HSE06, 3 runs (356 to 357 atoms): 328 to 470 s each on one H200.", "single point with LAK, 2 runs (356 to 357 atoms): 3,684 to 3,915 s each on 32 vCPUs (AMD EPYC)."]}